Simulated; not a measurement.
{"formula": "NaLa(SO4)2", "space_group": "P-1", "property": "band gap", "method": {"name": "HSE06, without phonons or spin–orbit coupling, but for the values that name the coupling", "program": "dft"}, "notes": ["Coordinates of k are in the reciprocal axes of the conventional cell."], "caution": "The crystal's structure or ground state is in some doubt; see the notes after the results.", "values": {"band_gap_eV": 7.51, "gap_type": "direct", "valence_top_at": "zone-boundary point k = (0.5, 0, 0.5)", "conduction_bottom_at": "zone-boundary point k = (0.5, 0, 0.5)", "least_direct_gap_eV": 7.51, "band_gap_with_spin_orbit_eV": 7.45}, "structure": {"cell": {"a": 6.449, "b": 6.757, "c": 7.083, "alpha": 87.47, "beta": 88.37, "gamma": 77.68}, "sites": [["Na", "2i", 0.0812, 0.211, 0.1514], ["La", "2i", 0.3787, 0.2719, 0.6769], ["S", "2i", 0.1219, 0.7018, 0.3382], ["S", "2i", 0.3953, 0.8003, 0.8241], ["O", "2i", 0.013, 0.6224, 0.186], ["O", "2i", 0.0389, 0.2374, 0.5106], ["O", "2i", 0.2208, 0.8699, 0.2703], ["O", "2i", 0.2291, 0.9786, 0.8718], ["O", "2i", 0.3037, 0.542, 0.4087], ["O", "2i", 0.2965, 0.6273, 0.7967], ["O", "2i", 0.4398, 0.2515, 0.0313], ["O", "2i", 0.5019, 0.1365, 0.3548]], "relaxed_in": "r²SCAN", "starting_structure": "a calculated one from the Materials Project"}, "ground_state": {"method": "r²SCAN", "program": "dft", "energy_above_hull_meV_per_atom": 0, "band_gap_eV": 5.14, "magnetic_order": "none"}, "notes_on_the_results": {"notes": ["The gap with spin–orbit coupling is HSE06's, less the 0.06 eV that the coupling takes from the gap in r²SCAN on this structure.", "The remaining notes are on the crystal's structure and ground state.", "Learned potentials relaxed some other structures of this formula and put them higher, and DFT didn't calculate them, so one may still be lower."], "on_the_method": {"known_error": "In our tests on 19 crystals other than halides to which it gave over 6 eV, HSE06 missed the measured gap, mostly an edge of absorption, by 0.65 eV on average, and was usually too narrow."}}, "run_times": {"this_property": ["HSE06 single point with band energies (24 atoms, 3×3×3 k-mesh, bands at 8 k-points): 26 s on 16 vCPUs (AMD EPYC).", "r²SCAN+SOC single point with band energies (24 atoms, 36 k-points, with a search for the band edges over many further k-points): 25 s on 16 vCPUs (AMD EPYC).", "Together these used 14 vCPU-minutes.", "Of these, the runs added for a study of the band edges with spin–orbit coupling (methods run: r²SCAN+SOC) used 6.7 vCPU-minutes.", "A calculation may also rest on runs that weren't added for it."]}}